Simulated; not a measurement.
{"series": "The ions of Mo(CO)X, in the gas", "what_changes": "the ligand X", "about": "These values are gathered from the members' own records, and the series may have further members that aren't given here. A pair of members is compared in the methods that have both. The methods disagree on it if two put it in opposite orders, each by more than any stated margin, and it's otherwise too close to tell if one is within that margin. Signs are counted likewise. A percentage is null where the mean size is within the margin. Agreement between methods doesn't show that they're right.", "quantities": [{"quantity": "the vertical ionisation energy, in eV", "methods_and_checks": ["Single points in PySCF, in a triple-zeta basis with diffuse functions (quadruple zeta for CCSD(T)), on ωB97X-D3(BJ) structures, with a shared spin–orbit shift and, unless the value is vertical, zero-point energy. A member may never have been made. The check that follows covers only the members that are marked as within it. On 24 measured vertical ionisation energies of transition metals' compounds (d⁰ and d¹⁰ halides and oxides, metallocenes and two carbonyls), ωB97M-V is off by a mean of 0.22 eV (2.3%), which passes the limit of 5% that was set beforehand, as do its trends."], "members": [{"member": "MoCp(CO) (X = Cp)", "note": "It's within the check. The sextet of MoCp(CO) lies too close to its doublet to be sure of its spin. In the reference determinant of B2GP-PLYP-D3(BJ), MoCp(CO) is a mixture of spins (⟨S²⟩ is 0.91, against 0.75 for a pure doublet), which makes B2GP-PLYP-D3(BJ) less sure.", "ωB97M-V": 6.58, "PBE0-D3(BJ)": 6.58, "r²SCAN-D4": 6.57, "B2GP-PLYP-D3(BJ)": 6.66, "CCSD(T)": 6.69}, {"member": "Mo(MeCp)(CO) (X = MeCp, methylcyclopentadienyl)", "note": "It's within the check. The sextet of Mo(MeCp)(CO) lies too close to its doublet to be sure of its spin. In the reference determinant of B2GP-PLYP-D3(BJ), Mo(MeCp)(CO) is a mixture of spins (⟨S²⟩ is 0.92, against 0.75 for a pure doublet), which makes B2GP-PLYP-D3(BJ) less sure.", "ωB97M-V": 6.49, "PBE0-D3(BJ)": 6.47, "r²SCAN-D4": 6.46, "B2GP-PLYP-D3(BJ)": 6.56, "CCSD(T)": 6.6}, {"member": "Mo(EtCp)(CO) (X = EtCp, ethylcyclopentadienyl)", "note": "It's within the check. In the reference determinant of B2GP-PLYP-D3(BJ), Mo(EtCp)(CO) is a mixture of spins (⟨S²⟩ is 0.92, against 0.75 for a pure doublet), which makes B2GP-PLYP-D3(BJ) less sure.", "ωB97M-V": 6.46, "PBE0-D3(BJ)": 6.44, "r²SCAN-D4": 6.43, "B2GP-PLYP-D3(BJ)": 6.53}, {"member": "Mo(allyl)(CO) (X = allyl, allyl)", "note": "The quartet of Mo(allyl)(CO) lies too close to its doublet to be sure of its spin. In the reference determinant of B2GP-PLYP-D3(BJ), Mo(allyl)(CO) is a mixture of spins (⟨S²⟩ is 0.90, against 0.75 for a pure doublet), which makes B2GP-PLYP-D3(BJ) less sure.", "ωB97M-V": 6.69, "PBE0-D3(BJ)": 6.73, "r²SCAN-D4": 6.75, "B2GP-PLYP-D3(BJ)": 6.83, "CCSD(T)": 6.85}, {"member": "MoH(CO) (X = H)", "ωB97M-V": 7.83, "PBE0-D3(BJ)": 8.04, "r²SCAN-D4": 8.21, "B2GP-PLYP-D3(BJ)": 7.91, "CCSD(T)": 8.0}, {"member": "MoMe(CO) (X = Me)", "ωB97M-V": 7.55, "PBE0-D3(BJ)": 7.72, "r²SCAN-D4": 7.85, "B2GP-PLYP-D3(BJ)": 7.64, "CCSD(T)": 7.76}, {"member": "MoCl(CO) (X = Cl)", "ωB97M-V": 8.35, "PBE0-D3(BJ)": 8.52, "r²SCAN-D4": 8.68, "B2GP-PLYP-D3(BJ)": 8.43, "CCSD(T)": 8.52}, {"member": "MoBr(CO) (X = Br)", "ωB97M-V": 8.25, "PBE0-D3(BJ)": 8.4, "r²SCAN-D4": 8.54, "B2GP-PLYP-D3(BJ)": 8.32, "CCSD(T)": 8.41}], "agreement": {"margin": 0.05, "all methods": {"on_each_member's_sign": {"agree": 8, "disagree": 0}, "on_each_pair's_order": {"agree": 27, "disagree": 0, "too_close_to_tell": 1}}, "PBE0-D3(BJ) against ωB97M-V": {"on_each_member's_sign": {"agree": 8, "disagree": 0}, "on_each_pair's_order": {"agree": 27, "disagree": 0, "too_close_to_tell": 1}, "mean_difference": 0.0875, "mean_absolute_difference_as_percent_of_the_mean_size": 1.3, "mean_absolute_difference_in_changes_between_members_as_percent_of_their_mean_size": 11.9}, "r²SCAN-D4 against ωB97M-V": {"on_each_member's_sign": {"agree": 8, "disagree": 0}, "on_each_pair's_order": {"agree": 27, "disagree": 0, "too_close_to_tell": 1}, "mean_difference": 0.161, "mean_absolute_difference_as_percent_of_the_mean_size": 2.5, "mean_absolute_difference_in_changes_between_members_as_percent_of_their_mean_size": 21.9}, "B2GP-PLYP-D3(BJ) against ωB97M-V": {"on_each_member's_sign": {"agree": 8, "disagree": 0}, "on_each_pair's_order": {"agree": 27, "disagree": 0, "too_close_to_tell": 1}, "mean_difference": 0.085, "mean_absolute_difference_as_percent_of_the_mean_size": 1.2, "mean_absolute_difference_in_changes_between_members_as_percent_of_their_mean_size": 2.3}, "CCSD(T) against ωB97M-V": {"on_each_member's_sign": {"agree": 7, "disagree": 0}, "on_each_pair's_order": {"agree": 21, "disagree": 0}, "mean_difference": 0.156, "mean_absolute_difference_as_percent_of_the_mean_size": 2.1, "mean_absolute_difference_in_changes_between_members_as_percent_of_their_mean_size": 4.3}}}, {"quantity": "the adiabatic ionisation energy, in eV", "methods_and_checks": ["Single points in PySCF, in a triple-zeta basis with diffuse functions (quadruple zeta for CCSD(T)), on ωB97X-D3(BJ) structures, with a shared spin–orbit shift and, unless the value is vertical, zero-point energy. A member may never have been made. Each ion has the lowest form that any start reached. Other isomers weren't searched for, and may lie lower. The check that follows covers only the members that are marked as within it. On 23 measured adiabatic ionisation energies of transition metals' compounds (small oxides, carbonyls, Cp compounds and three monofluorides), ωB97M-V is off by a mean of 0.22 eV (2.9%), which passes the limit of 5% that was set beforehand, as do its trends."], "members": [{"member": "MoCp(CO) (X = Cp)", "note": "It's within the check. The sextet of MoCp(CO) lies too close to its doublet to be sure of its spin. In the reference determinant of B2GP-PLYP-D3(BJ), MoCp(CO) is a mixture of spins (⟨S²⟩ is 0.91, against 0.75 for a pure doublet), which makes B2GP-PLYP-D3(BJ) less sure.", "ωB97M-V": 6.35, "PBE0-D3(BJ)": 6.41, "r²SCAN-D4": 6.45, "B2GP-PLYP-D3(BJ)": 6.48, "CCSD(T)": 6.5}, {"member": "Mo(MeCp)(CO) (X = MeCp, methylcyclopentadienyl)", "note": "It's within the check. The sextet of Mo(MeCp)(CO) lies too close to its doublet to be sure of its spin. In the reference determinant of B2GP-PLYP-D3(BJ), Mo(MeCp)(CO) is a mixture of spins (⟨S²⟩ is 0.92, against 0.75 for a pure doublet), which makes B2GP-PLYP-D3(BJ) less sure.", "ωB97M-V": 6.21, "PBE0-D3(BJ)": 6.24, "r²SCAN-D4": 6.28, "B2GP-PLYP-D3(BJ)": 6.33, "CCSD(T)": 6.37}, {"member": "Mo(EtCp)(CO) (X = EtCp, ethylcyclopentadienyl)", "note": "It's within the check. In the reference determinant of B2GP-PLYP-D3(BJ), Mo(EtCp)(CO) is a mixture of spins (⟨S²⟩ is 0.92, against 0.75 for a pure doublet), which makes B2GP-PLYP-D3(BJ) less sure. ", "ωB97M-V": 6.17, "PBE0-D3(BJ)": 6.22, "r²SCAN-D4": 6.25, "B2GP-PLYP-D3(BJ)": 6.29}, {"member": "Mo(allyl)(CO) (X = allyl, allyl)", "note": "The methods disagree on the spin of Mo(allyl)(CO)⁺: the triplet is lower in r²SCAN-D4 and B2GP-PLYP-D3(BJ), by up to 0.05 eV. The relaxed Mo(allyl)(CO)⁺ is taken as the quintet in every method. CCSD(T) is unsure, since its triples move it by 0.62 eV for this value. Its own record has more doubts.", "ωB97M-V": 6.28, "PBE0-D3(BJ)": 6.51, "r²SCAN-D4": 6.66, "B2GP-PLYP-D3(BJ)": 6.66, "CCSD(T)": 6.56}, {"member": "MoH(CO) (X = H)", "ωB97M-V": 6.98, "PBE0-D3(BJ)": 7.11, "r²SCAN-D4": 7.2, "B2GP-PLYP-D3(BJ)": 7.01, "CCSD(T)": 7.06}, {"member": "MoMe(CO) (X = Me)", "ωB97M-V": 6.79, "PBE0-D3(BJ)": 6.89, "r²SCAN-D4": 6.95, "B2GP-PLYP-D3(BJ)": 6.8, "CCSD(T)": 6.9}, {"member": "MoCl(CO) (X = Cl)", "ωB97M-V": 7.93, "PBE0-D3(BJ)": 8.08, "r²SCAN-D4": 8.16, "B2GP-PLYP-D3(BJ)": 7.97, "CCSD(T)": 8.05}, {"member": "MoBr(CO) (X = Br)", "ωB97M-V": 7.89, "PBE0-D3(BJ)": 8.0, "r²SCAN-D4": 8.08, "B2GP-PLYP-D3(BJ)": 7.9, "CCSD(T)": 7.99}], "agreement": {"margin": 0.05, "all methods": {"on_each_member's_sign": {"agree": 8, "disagree": 0}, "on_each_pair's_order": {"agree": 25, "disagree": 1, "too_close_to_tell": 2}}, "PBE0-D3(BJ) against ωB97M-V": {"on_each_member's_sign": {"agree": 8, "disagree": 0}, "on_each_pair's_order": {"agree": 25, "disagree": 1, "too_close_to_tell": 2}, "mean_difference": 0.108, "mean_absolute_difference_as_percent_of_the_mean_size": 1.6, "mean_absolute_difference_in_changes_between_members_as_percent_of_their_mean_size": 9.1}, "r²SCAN-D4 against ωB97M-V": {"on_each_member's_sign": {"agree": 8, "disagree": 0}, "on_each_pair's_order": {"agree": 25, "disagree": 1, "too_close_to_tell": 2}, "mean_difference": 0.179, "mean_absolute_difference_as_percent_of_the_mean_size": 2.6, "mean_absolute_difference_in_changes_between_members_as_percent_of_their_mean_size": 14.2}, "B2GP-PLYP-D3(BJ) against ωB97M-V": {"on_each_member's_sign": {"agree": 8, "disagree": 0}, "on_each_pair's_order": {"agree": 25, "disagree": 1, "too_close_to_tell": 2}, "mean_difference": 0.105, "mean_absolute_difference_as_percent_of_the_mean_size": 1.5, "mean_absolute_difference_in_changes_between_members_as_percent_of_their_mean_size": 15.2}, "CCSD(T) against ωB97M-V": {"on_each_member's_sign": {"agree": 7, "disagree": 0}, "on_each_pair's_order": {"agree": 19, "disagree": 1, "too_close_to_tell": 1}, "mean_difference": 0.143, "mean_absolute_difference_as_percent_of_the_mean_size": 2.1, "mean_absolute_difference_in_changes_between_members_as_percent_of_their_mean_size": 8.4}}}, {"quantity": "the adiabatic electron affinity, in eV", "methods_and_checks": ["Single points in PySCF, in a triple-zeta basis with diffuse functions (quadruple zeta for CCSD(T)), on ωB97X-D3(BJ) structures, with a shared spin–orbit shift and, unless the value is vertical, zero-point energy. A member may never have been made. Each ion has the lowest form that any start reached. Other isomers weren't searched for, and may lie lower. The check that follows covers only the members that are marked as within it. On 36 measured adiabatic electron affinities of transition metals' compounds (mostly oxides and carbonyls, with only two halides), ωB97M-V is off by a mean of 0.20 eV (9.8%), which passes the limit of 12% that was set beforehand, as do its trends."], "members": [{"member": "MoCp(CO) (X = Cp)", "note": "It's within the check. The methods disagree on the spin of MoCp(CO)⁻: the singlet is lower in B2GP-PLYP-D3(BJ), by up to 0.10 eV. The relaxed MoCp(CO)⁻ is taken as the quintet in every method. In B2GP-PLYP-D3(BJ) the vertical affinity is above the adiabatic one, by up to 0.10 eV in electronic energy, which a method's own lowest structures and states couldn't give. These are single points on ωB97X-D3(BJ)'s, so at least one of the two values is poor there. Its own record has more doubts.", "ωB97M-V": 0.77, "PBE0-D3(BJ)": 0.77, "r²SCAN-D4": 0.9, "B2GP-PLYP-D3(BJ)": 0.64, "CCSD(T)": 0.8}, {"member": "Mo(MeCp)(CO) (X = MeCp, methylcyclopentadienyl)", "note": "It's within the check. The methods disagree on the spin of Mo(MeCp)(CO)⁻: the quintet is lower in ωB97M-V, by up to 0.09 eV. The relaxed Mo(MeCp)(CO)⁻ is taken as the triplet in every method. The methods disagree on the spin of Mo(MeCp)(CO)⁻: the singlet is lower in B2GP-PLYP-D3(BJ), by up to 0.07 eV. The relaxed Mo(MeCp)(CO)⁻ is taken as the triplet in every method. Its own record has more doubts.", "ωB97M-V": 0.65, "PBE0-D3(BJ)": 0.74, "r²SCAN-D4": 0.88, "B2GP-PLYP-D3(BJ)": 0.65, "CCSD(T)": 0.81}, {"member": "Mo(EtCp)(CO) (X = EtCp, ethylcyclopentadienyl)", "note": "It's within the check. The methods disagree on the spin of Mo(EtCp)(CO)⁻: the quintet is lower in ωB97M-V, by up to 0.08 eV. The relaxed Mo(EtCp)(CO)⁻ is taken as the triplet in every method. The methods disagree on the spin of Mo(EtCp)(CO)⁻: the singlet is lower in B2GP-PLYP-D3(BJ), by up to 0.06 eV. The relaxed Mo(EtCp)(CO)⁻ is taken as the triplet in every method. Its own record has more doubts.", "ωB97M-V": 0.66, "PBE0-D3(BJ)": 0.76, "r²SCAN-D4": 0.9, "B2GP-PLYP-D3(BJ)": 0.66}, {"member": "Mo(allyl)(CO) (X = allyl, allyl)", "note": "The methods disagree on the spin of Mo(allyl)(CO)⁻: the quintet is lower in ωB97M-V, by up to 0.03 eV. The relaxed Mo(allyl)(CO)⁻ is taken as the triplet in every method. The quartet of Mo(allyl)(CO) lies too close to its doublet to be sure of its spin. Its own record has more doubts.", "ωB97M-V": 0.81, "PBE0-D3(BJ)": 0.93, "r²SCAN-D4": 1.0, "B2GP-PLYP-D3(BJ)": 0.91, "CCSD(T)": 1.02}, {"member": "MoH(CO) (X = H)", "note": "The methods disagree on the spin of MoH(CO)⁻: the singlet is lower in B2GP-PLYP-D3(BJ), by up to 0.09 eV. The relaxed MoH(CO)⁻ is taken as the quintet in every method. In the reference determinant of B2GP-PLYP-D3(BJ), MoH(CO)⁻ is a mixture of spins (⟨S²⟩ is 6.49, against 6.00 for a pure quintet), which makes B2GP-PLYP-D3(BJ) less sure.", "ωB97M-V": 0.92, "PBE0-D3(BJ)": 1.08, "r²SCAN-D4": 1.14, "B2GP-PLYP-D3(BJ)": 0.89, "CCSD(T)": 1.07}, {"member": "MoMe(CO) (X = Me)", "note": "The methods disagree on the spin of MoMe(CO)⁻: the triplet is lower in r²SCAN-D4 and B2GP-PLYP-D3(BJ), by up to 0.07 eV. The relaxed MoMe(CO)⁻ is taken as the quintet in every method. The methods disagree on the spin of MoMe(CO)⁻: the singlet is lower in B2GP-PLYP-D3(BJ), by up to 0.27 eV. The relaxed MoMe(CO)⁻ is taken as the quintet in every method.", "ωB97M-V": 0.8, "PBE0-D3(BJ)": 0.94, "r²SCAN-D4": 0.97, "B2GP-PLYP-D3(BJ)": 0.8, "CCSD(T)": 0.99}, {"member": "MoCl(CO) (X = Cl)", "ωB97M-V": 1.29, "PBE0-D3(BJ)": 1.44, "r²SCAN-D4": 1.48, "B2GP-PLYP-D3(BJ)": 1.31, "CCSD(T)": 1.47}, {"member": "MoBr(CO) (X = Br)", "ωB97M-V": 1.39, "PBE0-D3(BJ)": 1.53, "r²SCAN-D4": 1.57, "B2GP-PLYP-D3(BJ)": 1.4, "CCSD(T)": 1.56}], "agreement": {"margin": 0.05, "all methods": {"on_each_member's_sign": {"agree": 8, "disagree": 0}, "on_each_pair's_order": {"agree": 21, "disagree": 0, "too_close_to_tell": 7}}, "PBE0-D3(BJ) against ωB97M-V": {"on_each_member's_sign": {"agree": 8, "disagree": 0}, "on_each_pair's_order": {"agree": 22, "disagree": 0, "too_close_to_tell": 6}, "mean_difference": 0.112, "mean_absolute_difference_as_percent_of_the_mean_size": 12.3, "mean_absolute_difference_in_changes_between_members_as_percent_of_their_mean_size": 17.7}, "r²SCAN-D4 against ωB97M-V": {"on_each_member's_sign": {"agree": 8, "disagree": 0}, "on_each_pair's_order": {"agree": 22, "disagree": 0, "too_close_to_tell": 6}, "mean_difference": 0.194, "mean_absolute_difference_as_percent_of_the_mean_size": 21.3, "mean_absolute_difference_in_changes_between_members_as_percent_of_their_mean_size": 13.5}, "B2GP-PLYP-D3(BJ) against ωB97M-V": {"on_each_member's_sign": {"agree": 8, "disagree": 0}, "on_each_pair's_order": {"agree": 21, "disagree": 0, "too_close_to_tell": 7}, "mean_difference": -0.00375, "mean_absolute_difference_as_percent_of_the_mean_size": 4.0, "mean_absolute_difference_in_changes_between_members_as_percent_of_their_mean_size": 21.5}, "CCSD(T) against ωB97M-V": {"on_each_member's_sign": {"agree": 7, "disagree": 0}, "on_each_pair's_order": {"agree": 16, "disagree": 0, "too_close_to_tell": 5}, "mean_difference": 0.156, "mean_absolute_difference_as_percent_of_the_mean_size": 16.4, "mean_absolute_difference_in_changes_between_members_as_percent_of_their_mean_size": 18.9}}}, {"quantity": "the peak of the total cross section for ionisation by electrons, in Å²", "methods_and_checks": ["The binary-encounter-Bethe (BEB) model, on PySCF's Hartree–Fock orbitals with its threshold moved to DFT's ionisation energy, or on G₀W₀'s levels from ωB97X-D3(BJ). Both have core potentials beyond Ne. On 1 measured peak cross section of a transition metal's compound, BEB on Hartree–Fock's levels is off by 0.30 Å² (2.0%), but that is too few to judge."], "members": [{"member": "MoCp(CO) (X = Cp)", "note": "The sextet of MoCp(CO) lies too close to its doublet to be sure of its spin. In the reference determinant of B2GP-PLYP-D3(BJ), MoCp(CO) is a mixture of spins (⟨S²⟩ is 0.91, against 0.75 for a pure doublet), which makes B2GP-PLYP-D3(BJ) less sure.", "BEB on Hartree–Fock's levels": 19.4, "BEB on G₀W₀'s levels": 23.1}, {"member": "Mo(MeCp)(CO) (X = MeCp, methylcyclopentadienyl)", "note": "The sextet of Mo(MeCp)(CO) lies too close to its doublet to be sure of its spin. In the reference determinant of B2GP-PLYP-D3(BJ), Mo(MeCp)(CO) is a mixture of spins (⟨S²⟩ is 0.92, against 0.75 for a pure doublet), which makes B2GP-PLYP-D3(BJ) less sure.", "BEB on Hartree–Fock's levels": 22.0, "BEB on G₀W₀'s levels": 26.2}, {"member": "Mo(EtCp)(CO) (X = EtCp, ethylcyclopentadienyl)", "note": "In the reference determinant of B2GP-PLYP-D3(BJ), Mo(EtCp)(CO) is a mixture of spins (⟨S²⟩ is 0.92, against 0.75 for a pure doublet), which makes B2GP-PLYP-D3(BJ) less sure.", "BEB on Hartree–Fock's levels": 24.5, "BEB on G₀W₀'s levels": 29.1}, {"member": "Mo(allyl)(CO) (X = allyl, allyl)", "note": "The quartet of Mo(allyl)(CO) lies too close to its doublet to be sure of its spin. In the reference determinant of B2GP-PLYP-D3(BJ), Mo(allyl)(CO) is a mixture of spins (⟨S²⟩ is 0.90, against 0.75 for a pure doublet), which makes B2GP-PLYP-D3(BJ) less sure.", "BEB on Hartree–Fock's levels": 16.4, "BEB on G₀W₀'s levels": 19.6}, {"member": "MoH(CO) (X = H)", "BEB on Hartree–Fock's levels": 8.59, "BEB on G₀W₀'s levels": 9.86}, {"member": "MoMe(CO) (X = Me)", "BEB on Hartree–Fock's levels": 11.4, "BEB on G₀W₀'s levels": 13.2}, {"member": "MoCl(CO) (X = Cl)", "BEB on Hartree–Fock's levels": 10.9, "BEB on G₀W₀'s levels": 12.6}, {"member": "MoBr(CO) (X = Br)", "BEB on Hartree–Fock's levels": 11.9, "BEB on G₀W₀'s levels": 13.5}], "agreement": {"BEB on G₀W₀'s levels against BEB on Hartree–Fock's levels": {"on_each_member's_sign": {"agree": 8, "disagree": 0}, "on_each_pair's_order": {"agree": 28, "disagree": 0}, "mean_difference": 2.76, "mean_absolute_difference_as_percent_of_the_mean_size": 17.6, "mean_absolute_difference_in_changes_between_members_as_percent_of_their_mean_size": 22.4}}}, {"quantity": "the mean static electronic polarisability, in Å³", "methods_and_checks": ["ωB97M-V without its VV10 term, in PySCF, with all electrons in x2c-TZVPPall and diffuse functions. The polarisability is the electronic part alone, from the dipole in small static fields. The check that follows covers only the members that are marked as within it. On 16 measured polarisabilities (of hydrides, halides, three metallocenes and OsO4), ωB97M-V is off by a mean of 0.31 Å³ (3.6%), which passes the limit of 6% that was set beforehand, as do its trends."], "members": [{"member": "MoCp(CO) (X = Cp)", "note": "The sextet of MoCp(CO) lies too close to its doublet to be sure of its spin. In the reference determinant of B2GP-PLYP-D3(BJ), MoCp(CO) is a mixture of spins (⟨S²⟩ is 0.91, against 0.75 for a pure doublet), which makes B2GP-PLYP-D3(BJ) less sure.", "ωB97M-V": 16.5}, {"member": "Mo(MeCp)(CO) (X = MeCp, methylcyclopentadienyl)", "note": "The sextet of Mo(MeCp)(CO) lies too close to its doublet to be sure of its spin. In the reference determinant of B2GP-PLYP-D3(BJ), Mo(MeCp)(CO) is a mixture of spins (⟨S²⟩ is 0.92, against 0.75 for a pure doublet), which makes B2GP-PLYP-D3(BJ) less sure.", "ωB97M-V": 18.2}, {"member": "Mo(EtCp)(CO) (X = EtCp, ethylcyclopentadienyl)", "note": "In the reference determinant of B2GP-PLYP-D3(BJ), Mo(EtCp)(CO) is a mixture of spins (⟨S²⟩ is 0.92, against 0.75 for a pure doublet), which makes B2GP-PLYP-D3(BJ) less sure.", "ωB97M-V": 19.9}, {"member": "Mo(allyl)(CO) (X = allyl, allyl)", "note": "The quartet of Mo(allyl)(CO) lies too close to its doublet to be sure of its spin. In the reference determinant of B2GP-PLYP-D3(BJ), Mo(allyl)(CO) is a mixture of spins (⟨S²⟩ is 0.90, against 0.75 for a pure doublet), which makes B2GP-PLYP-D3(BJ) less sure.", "ωB97M-V": 13.9}, {"member": "MoH(CO) (X = H)", "ωB97M-V": 11.0}, {"member": "MoMe(CO) (X = Me)", "ωB97M-V": 12.7}, {"member": "MoCl(CO) (X = Cl)", "ωB97M-V": 11.8}, {"member": "MoBr(CO) (X = Br)", "ωB97M-V": 13.1}]}]}